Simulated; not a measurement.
{"formula": "La6Ti3S14", "space_group": "P3", "property": "band gap and magnetic moments under pressure", "method": {"name": "r²SCAN, from cells of slightly less and more volume with the shape and atoms relaxed, at 0 K", "program": "dft", "known_error": "In our tests of r²SCAN on nine mostly stiff crystals without moments, the gap's dE/d ln V was on average 1.0 eV from the measured one and its dE/dP 7 meV per GPa, though a soft crystal's error per GPa can be many times that, and those tests say nothing of a magnet's slopes."}, "notes": ["The remaining notes are on the crystal's structure and ground state.", "r²SCAN can choose the wrong magnetic order, or give one to a crystal that really has none."], "caution": "Some of these results are doubtful; see the notes after them.", "values": {"gap_slope_with_pressure_meV_per_GPa": -3.1, "gap_slope_with_log_volume_eV": 0.19, "least_direct_gap_slope_with_log_volume_eV": 0.19, "log_moment_slope_with_log_volume": 0.2, "hydrostatic_bulk_modulus_GPa": 62.5}, "structure": {"cell": {"a": 10.378, "c": 5.892}, "sites": [["La", "3d", 0.0237, 0.4605, 0], ["La", "3d", 0.3084, 0.2064, 0.4978], ["Ti", "1a", 0, 0, 0.0764], ["Ti", "1b", "1/3", "2/3", 0.583], ["Ti", "1c", "2/3", "1/3", 0.7327], ["S", "1a", 0, 0, 0.6966], ["S", "1b", "1/3", "2/3", 0.203], ["S", "3d", 0.0807, 0.2294, 0.2226], ["S", "3d", 0.1864, 0.7492, 0.7282], ["S", "3d", 0.4266, 0.2473, 0.9674], ["S", "3d", 0.51, 0.0937, 0.5001]], "relaxed_in": "r²SCAN", "starting_structure": "a calculated one from the Alexandria database"}, "ground_state": {"method": "r²SCAN", "program": "dft", "energy_above_hull_meV_per_atom": 16, "band_gap_eV": 0.45, "magnetic_order": "antiferromagnetic"}, "notes_on_the_results": {"notes": ["With 2% less and more volume (steps of 0.02 in ln V), and the shape and atoms relaxed, in the same magnetic order, the pressure changes by +1.31 and −1.19 GPa, which is a bulk modulus of 62.5 GPa. Each 1% of volume changes a by 0.29% and c by 0.42%.", "The r²SCAN gap changes by −4 meV when squeezed and by +4 meV when stretched, so dE/d ln V is 0.19 eV and dE/dP is −3.1 meV per GPa.", "The gap stays direct, so the least direct gap has nearly the same slope.", "The integral of the spin density's size, which is 0.09 μB per atom, changes by −0.41% when squeezed and by +0.39% when stretched, so d ln m/d ln V is 0.20.", "A slope of under 1 eV in the volume is within the method's error, so even its sign is unsure.", "The remaining notes are on the crystal's structure and ground state.", "Without a U, the gap in r²SCAN of a compound with moments on an open d shell can be several times too narrow."]}, "run_times": {"this_property": ["r²SCAN relaxation in a fixed cell, 7 runs (46 atoms, 4×4×4 k-mesh, spin-polarised): from 84 s (3 steps) to 6.5 min (5 steps) on 16 vCPUs, summing to 21 min.", "r²SCAN single point with band energies, 3 runs (46 atoms, 4×4×4 k-mesh, bands at 14 k-points, spin-polarised): 91 s to 1.8 min each on 16 vCPUs (AMD EPYC), summing to 4.9 min.", "Together these used 7.0 vCPU-hours."]}}